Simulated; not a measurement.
{"formula": "ZrNiPd2", "space_group": "P4/mmm", "property": "electric field gradients and quadrupole couplings", "method": {"name": "r²SCAN", "program": "our DFT code", "known_error": "In our tests on 74 crystals, 83 quadrupole couplings of various elements lay typically 10% from the measured ones, and within 25% four times in five, though small ones can be far off."}, "notes": ["The gradients are for atoms at rest. Vzz is the tensor's principal value of largest size. A coupling is the size of eQVzz/h, for the isotope's tabulated quadrupole moment Q (Stone, IAEA, INDC(NDS)-0833, 2021).", "The gradient at Pd is what is left of large parts that cancel. In our repeats of gradients over 0.3 × 10²¹ V/m² that passed our other checks, our DFT code's and VASP's sizes differed by over a quarter at 3 of 36 sites of Pd and 12 of 55 of Pt.", "The gradient at Ni is less sure than the known error says. In our repeats of gradients over 0.3 × 10²¹ V/m² that passed our other checks, our DFT code's and VASP's sizes differed by over a quarter at 17 of 48 sites of Ni and 12 of 44 of Ir, against 4% of all others."], "caution": "Some of these results are doubtful; see the notes after them.", "values": {"sites": {"Zr": {"Vzz_1e21_V_per_m2": 0.19, "asymmetry": 0.0, "isotope": "91Zr", "quadrupole_coupling_size_MHz": 0.819, "highest_NQR_line_MHz": 0.246}, "Ni": {"Vzz_1e21_V_per_m2": -3.91, "asymmetry": 0.0, "Vzz_axis": "along c", "isotope": "61Ni", "quadrupole_coupling_size_MHz": 15.3, "highest_NQR_line_MHz": 7.65}, "Pd": {"Vzz_1e21_V_per_m2": -8.64, "asymmetry": 0.27, "isotope": "105Pd", "quadrupole_coupling_size_MHz": 138, "highest_NQR_line_MHz": 40.8}}}, "structure": {"cell": {"a": 3.909, "c": 3.928}, "sites": [["Zr", "1a", 0, 0, 0], ["Ni", "1c", 0.5, 0.5, 0], ["Pd", "2e", 0, 0.5, 0.5]], "relaxed_in": "r²SCAN", "starting_structure": "a calculated one from the Alexandria database"}, "ground_state": {"method": "r²SCAN", "program": "our DFT code", "energy_above_hull_meV_per_atom": 71, "magnetic_order": "none"}, "notes_on_the_results": {"notes": ["By Löwdin's projections, Ni's d orbitals hold 8.89 electrons, and dxy + dx²−y² − (dxz + dyz)/2 − dz² is −0.05, with z along the axis of Vzz. These counts move charge from anions to cations, so they compare only between sites with like neighbours, and to about 0.03 electron. A positive imbalance makes Vzz more positive, but uneven p orbitals, which aren't counted, often outweigh it.", "At Zr and Pd, a coarser mesh of k-points may change the gradient by up to a quarter, or by 0.04 × 10²¹ V/m² where it is small."]}, "run_times": {"this_property": ["Our DFT code, r²SCAN single point with electric field gradients (4 atoms, 16,000 k-points): 20 s on 16 vCPUs (AMD EPYC).", "Our DFT code, r²SCAN single point with electric field gradients (4 atoms, 6,300 k-points): 22 s on 4 vCPUs (AMD EPYC).", "Our DFT code, r²SCAN single point (4 atoms, 3,528 k-points): 23 s on 4 vCPUs (AMD EPYC).", "Together these used 8.3 vCPU-minutes."]}}